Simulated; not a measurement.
{"formula": "V5Mn", "space_group": "Cmmm", "property": "magnetic ground state among collinear orders", "method": {"name": "r²SCAN", "program": "dft", "known_error": "On metals of V to Ni other than oxides and halides in our tests, it told rightly whether a magnet has a net moment or is an antiferromagnet in 82 of 96, made strong magnets' net moments 14% too large on average, and gave moments to 13 of 22 that have no magnetic order. Its competing phases and elements may have used any of our builds. Put on one zero, their energies agreed within 0.13 meV per atom in nine of ten, but about one magnetic run in fifty ended in another state."}, "notes": ["The moments are spins alone, and a site's is that within a sphere whose radius is about 0.4 of its atom's shortest bond.", "A label such as V1 counts that element's sites, in the structure's order.", "Plain r²SCAN's moments in the antiferromagnetic metals that we tested were about right where the measured ones are large, but 1 to 2 μB too high where those are about 2 μB or less. Plain r²SCAN also gives moments, small or large, to many metals that have no magnetic order."], "caution": "Some of these results are doubtful; see the notes after them.", "structure": {"cell": {"a": 4.211, "b": 12.559, "c": 2.96}, "sites": [["V", "2a", 0, 0, 0], ["V", "4i", 0, 0.3341, 0], ["V", "4j", 0, 0.169, 0.5], ["Mn", "2c", 0.5, 0, 0.5]], "relaxed_in": "r²SCAN", "starting_structure": "a calculated one from the Alexandria database"}, "values": {"magnetic_order": "antiferromagnetic", "kind_of_order_is_decided_in_this_method": true, "net_moment_μB_per_formula_unit": 0.0, "site_moments_μB": {"V1": [1.27, -1.27], "V2": [0.73, -0.73], "V3": [0.26, -0.26], "Mn": [2.17, -2.17]}, "list_of_orders": [{"order": "the ground state's order (spins opposed in all of the Mn–V2 pairs at 2.52 Å and all of the V2–V2 pairs at 3.05 Å)", "energy_meV_per_magnetic_atom": -1.4}, {"order": "spins opposed in all of the Mn–V2 pairs at 2.52 Å and none of the V2–V2 pairs at 3.05 Å (1.6 μB on Mn)", "energy_meV_per_magnetic_atom": 0}, {"order": "no moments", "energy_meV_per_magnetic_atom": 21}]}, "ground_state": {"method": "r²SCAN", "program": "dft", "energy_above_hull_meV_per_atom": 14}, "notes_on_the_results": {"notes": ["By their coarse meshes of k-points, the list's energies can be several meV off.", "Spins are opposed in all of the Mn–V2 pairs at 2.56 Å and in all of the Mn–V1 pairs at 2.57 Å.", "This is the lowest state found from 46 collinear starts. The list's distances and energies, per magnetic atom, are from rougher runs with fewer k-points, on the structure relaxed from parallel spins. With the two compared states relaxed and with the full k-points, this state lies 6.7 meV per magnetic atom below the state that parallel spins led to. Some spins of a parallel start turned over by themselves, so there is no relaxed parallel state to compare with. The atoms that count as magnetic here are 3/5 of the V and all of the Mn."]}}